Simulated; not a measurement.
{"material": "amorphous B₀.₉Ti₀.₁O₁.₅₅ on GaAs", "family": "amorphous insulators on silicon, germanium and other cubic channels", "design": {"channel": "GaAs", "host": "B", "guest": "Ti", "share": 0.1, "nitrogen": 0}, "what": "one periodic stack of amorphous B₀.₉Ti₀.₁O₁.₅₅ and GaAs(001), with two interfaces", "formula": "Ga48Ti6As40B56O108", "method": "A stack is periodic, with two abrupt interfaces on GaAs(001), and has no native oxide, interlayer, hydrogen or fixed charge. Both of the channel's faces end in Ga. The insulator has just enough extra anions to take the electrons of the faces' cut bonds. The insulator was melted and quenched between the faces by the learned potential PET-MAD, with every mass set to 25 u, under restraints that keep the channel whole, its back bonds free of anions, the anions apart and the film unpolarised. Then r²SCAN relaxed it for up to about eight steps at one k-point, with the channel's inner planes held, and lined up the two sides by the potentials at their atoms. The insulator's edges are medians over 6 cells of the glass alone, which PET-MAD quenched and r²SCAN relaxed. They are from PBE0 with 1/ε∞ of exact exchange, in one snapshot of PET-MAD's zero-point and 300 K vibrations. The channel's edges are HSE06's at r²SCAN's lattice, with the valence edge raised as spin–orbit coupling raises r²SCAN's. The code is our DFT code, but for the channel's lattice and spin–orbit shift and the glass's ε∞, which are VASP's.", "check_against_measurements": {"summary": "This method failed its check, against internal photoemission from one group on 12 channels and photoemission from seven groups on silicon. Between channels, a change in the insulator's conduction edge over the channel's valence edge was 0.68 eV off (root mean square), where 0.5 was allowed and predicting no change gives 0.70. A change of insulator was 0.69 eV off for electrons, against 0.64, and 0.87 for holes, against 0.92. Without silica, both were about twice as far off as predicting no change. Against internal photoemission, the conduction edges of insulators other than silica lay 0.5 eV too low on silicon, on average, and 0.5 eV too high on germanium. Barriers for holes were 0.7 eV too high on average, and Al₂O₃'s and HfO₂'s on silicon 0.9 to 2.3 eV too high. Nine of the alloy channels weren't compared, SiGe among them. The channel's gap, which the barrier for electrons subtracts, is unchecked, as are the density, the permittivity and the bonds.", "properties": {}}, "caveats": ["The potential feels no long-range field, and it sets where the ions near the interface end up, and so the interface's dipole. Melting eight pairs again in r²SCAN moved their mean barriers by up to 0.7 eV, and the standard errors leave that out.", "A stack has a gap if r²SCAN gives it over 0.3 eV at its one k-point. The others are averaged in, and the mean is unsound if they are the majority.", "By our own rule, a cell is partly crystallised if its cations' strongest Bragg peak is over half a perfect crystal's. Glassy ones have 0.15 to 0.4 of it, and some lie between.", "The hybrid's gaps of these glasses can miss those of real films by about 2 eV either way. Silica's is 9.9 eV against a measured 8.9 (Afanas'ev and Stesmans, 2000)."], "this_stack": {"electron_barrier_ev": 2.975, "hole_barrier_ev": 4.465, "r2scan_gap_at_one_k_point_ev": 1.894}, "mean_of_all_stacks": {"electron_barrier_ev": 2.68, "hole_barrier_ev": 4.761, "percent_with_a_gap": 90.0}, "partly_crystallised": false, "strongest_bragg_peak_of_the_cations": 0.138, "mean_atom_of_the_channel_faces": {"bonds_to_insulator_anions": 2.0, "bonds_to_insulator_cations": 0.0, "bonds_along_the_face": 0.0, "share_with_under_four_bonds": 0.0}, "largest_force_left_ev_angstrom": 0.164, "quench_ps": 14.1, "structure_from_learned_potential": {"lattice_angstrom": [[11.336, 0.0, 0.0], [0.0, 11.336, 0.0], [0.0, 0.0, 34.108]], "sites_fractional": [["Ga", 0.9958, 0.9966, 0.4149], ["Ga", 0.2672, 0.2608, 0.4167], ["Ga", 0.0331, 0.529, 0.4215], ["Ga", 0.2603, 0.7367, 0.4051], ["Ga", 0.5124, 0.0161, 0.4048], ["Ga", 0.7398, 0.2243, 0.4222], ["Ga", 0.5259, 0.5246, 0.4134], ["Ga", 0.7351, 0.7498, 0.4109], ["As", 0.124, 0.377, 0.3783], ["As", 0.3706, 0.1308, 0.3707], ["As", 0.1289, 0.8765, 0.3737], ["As", 0.3826, 0.611, 0.3673], ["As", 0.6382, 0.3737, 0.379], ["As", 0.8696, 0.1223, 0.3747], ["As", 0.6273, 0.8783, 0.3667], ["As", 0.8827, 0.6282, 0.3782], ["Ga", 0.9971, 0.2516, 0.3349], ["Ga", 0.2495, 0.9993, 0.3312], ["Ga", 0.0017, 0.7522, 0.3331], ["Ga", 0.2443, 0.4926, 0.3315], ["Ga", 0.5059, 0.2563, 0.3333], ["Ga", 0.7545, 0.006, 0.3297], ["Ga", 0.4978, 0.7489, 0.3295], ["Ga", 0.7572, 0.4996, 0.3347], ["As", 0.125, 0.125, 0.2908], ["As", 0.375, 0.375, 0.2908], ["As", 0.125, 0.625, 0.2908], ["As", 0.375, 0.875, 0.2908], ["As", 0.625, 0.125, 0.2908], ["As", 0.875, 0.375, 0.2908], ["As", 0.625, 0.625, 0.2908], ["As", 0.875, 0.875, 0.2908], ["Ga", 0.0, 0.0, 0.2493], ["Ga", 0.25, 0.25, 0.2493], ["Ga", 0.0, 0.5, 0.2493], ["Ga", 0.25, 0.75, 0.2493], ["Ga", 0.5, 0.0, 0.2493], ["Ga", 0.75, 0.25, 0.2493], ["Ga", 0.5, 0.5, 0.2493], ["Ga", 0.75, 0.75, 0.2493], ["As", 0.125, 0.375, 0.2077], ["As", 0.375, 0.125, 0.2077], ["As", 0.125, 0.875, 0.2077], ["As", 0.375, 0.625, 0.2077], ["As", 0.625, 0.375, 0.2077], ["As", 0.875, 0.125, 0.2077], ["As", 0.625, 0.875, 0.2077], ["As", 0.875, 0.625, 0.2077], ["Ga", 0.0, 0.25, 0.1662], ["Ga", 0.25, 0.0, 0.1662], ["Ga", 0.0, 0.75, 0.1662], ["Ga", 0.25, 0.5, 0.1662], ["Ga", 0.5, 0.25, 0.1662], ["Ga", 0.75, 0.0, 0.1662], ["Ga", 0.5, 0.75, 0.1662], ["Ga", 0.75, 0.5, 0.1662], ["As", 0.125, 0.125, 0.1246], ["As", 0.375, 0.375, 0.1246], ["As", 0.125, 0.625, 0.1246], ["As", 0.375, 0.875, 0.1246], ["As", 0.625, 0.125, 0.1246], ["As", 0.875, 0.375, 0.1246], ["As", 0.625, 0.625, 0.1246], ["As", 0.875, 0.875, 0.1246], ["Ga", 0.0002, 0.9946, 0.0802], ["Ga", 0.2468, 0.2555, 0.0855], ["Ga", 0.0103, 0.486, 0.085], ["Ga", 0.2552, 0.7513, 0.0794], ["Ga", 0.5021, 0.9972, 0.0844], ["Ga", 0.7558, 0.2484, 0.0815], ["Ga", 0.4991, 0.4978, 0.0805], ["Ga", 0.7619, 0.7413, 0.0862], ["As", 0.1301, 0.3676, 0.0402], ["As", 0.3688, 0.1292, 0.0466], ["As", 0.1207, 0.8664, 0.036], ["As", 0.3886, 0.6288, 0.0354], ["As", 0.6249, 0.3664, 0.0384], ["As", 0.8762, 0.1214, 0.0371], ["As", 0.6429, 0.8715, 0.0474], ["As", 0.8862, 0.6114, 0.0481], ["Ga", 0.0274, 0.2222, 0.9961], ["Ga", 0.2485, 0.0112, 0.0031], ["Ga", 0.0134, 0.699, 0.9986], ["Ga", 0.2375, 0.5117, 0.9987], ["Ga", 0.5084, 0.2141, 0.0012], ["Ga", 0.7231, 0.0083, 0.9986], ["Ga", 0.5555, 0.7392, 0.0003], ["Ga", 0.758, 0.5051, 0.0042], ["B", 0.8206, 0.8881, 0.469], ["O", 0.9879, 0.2945, 0.9515], ["O", 0.865, 0.6895, 0.5362], ["O", 0.3951, 0.5275, 0.6142], ["O", 0.3558, 0.7756, 0.7304], ["O", 0.2763, 0.6911, 0.6342], ["B", 0.3734, 0.2854, 0.7544], ["O", 0.3372, 0.1889, 0.8357], ["B", 0.456, 0.7499, 0.7517], ["O", 0.6431, 0.0379, 0.5058], ["B", 0.7379, 0.406, 0.5459], ["O", 0.2668, 0.2256, 0.751], ["O", 0.6573, 0.7795, 0.6714], ["O", 0.3628, 0.3673, 0.9033], ["O", 0.0852, 0.1141, 0.4345], ["O", 0.6709, 0.5891, 0.6475], ["Ti", 0.5133, 0.7788, 0.4626], ["O", 0.7773, 0.0154, 0.9489], ["O", 0.7436, 0.1143, 0.6583], ["O", 0.5716, 0.9127, 0.8347], ["Ti", 0.4485, 0.2388, 0.6068], ["O", 0.8384, 0.2403, 0.7048], ["O", 0.2925, 0.9735, 0.7219], ["B", 0.092, 0.9148, 0.7708], ["B", 0.9745, 0.6112, 0.8426], ["B", 0.0515, 0.2077, 0.5991], ["O", 0.9325, 0.0059, 0.8578], ["B", 0.9474, 0.7667, 0.7923], ["O", 0.7435, 0.412, 0.5852], ["B", 0.9788, 0.6581, 0.5428], ["B", 0.7749, 0.5234, 0.8246], ["B", 0.1868, 0.4335, 0.6736], ["O", 0.6173, 0.1131, 0.4384], ["O", 0.7588, 0.9441, 0.6215], ["B", 0.3143, 0.5772, 0.6377], ["O", 0.1095, 0.3619, 0.681], ["O", 0.4762, 0.7347, 0.5119], ["B", 0.1685, 0.6803, 0.477], ["O", 0.8138, 0.2356, 0.4683], ["O", 0.7085, 0.7502, 0.6031], ["B", 0.7347, 0.2318, 0.6747], ["Ti", 0.6349, 0.5908, 0.7016], ["O", 0.6269, 0.2391, 0.6965], ["O", 0.1769, 0.8344, 0.759], ["O", 0.2584, 0.0875, 0.9108], ["B", 0.6477, 0.4578, 0.879], ["O", 0.6672, 0.6747, 0.5217], ["B", 0.9379, 0.1928, 0.7039], ["B", 0.1166, 0.3082, 0.5423], ["B", 0.5579, 0.3251, 0.7103], ["B", 0.5534, 0.6655, 0.5328], ["O", 0.2635, 0.1757, 0.4615], ["B", 0.35, 0.7835, 0.6412], ["O", 0.0623, 0.3104, 0.578], ["O", 0.0487, 0.0653, 0.9125], ["O", 0.022, 0.5473, 0.5379], ["B", 0.3899, 0.3615, 0.9417], ["O", 0.053, 0.7464, 0.5553], ["B", 0.3867, 0.4334, 0.4605], ["O", 0.7801, 0.605, 0.7219], ["O", 0.6931, 0.6506, 0.9811], ["O", 0.3736, 0.7809, 0.4413], ["O", 0.8593, 0.5758, 0.847], ["O", 0.3852, 0.3674, 0.4272], ["O", 0.0071, 0.7055, 0.8205], ["O", 0.5116, 0.9546, 0.4582], ["O", 0.3321, 0.5086, 0.55], ["O", 0.5142, 0.9288, 0.6874], ["O", 0.3667, 0.9623, 0.9711], ["O", 0.2139, 0.2418, 0.537], ["B", 0.5458, 0.8273, 0.6698], ["O", 0.4774, 0.5109, 0.4645], ["B", 0.7799, 0.7055, 0.9553], ["B", 0.6822, 0.7039, 0.639], ["B", 0.7362, 0.0954, 0.923], ["O", 0.7733, 0.529, 0.7849], ["O", 0.9801, 0.5108, 0.4705], ["B", 0.1667, 0.1068, 0.4637], ["B", 0.5975, 0.2785, 0.9243], ["O", 0.2691, 0.3861, 0.8431], ["O", 0.1497, 0.0251, 0.493], ["B", 0.3139, 0.1784, 0.542], ["O", 0.4946, 0.2881, 0.9492], ["B", 0.6572, 0.844, 0.8501], ["O", 0.0708, 0.3649, 0.5102], ["B", 0.8165, 0.9914, 0.8664], ["B", 0.8586, 0.1552, 0.5707], ["O", 0.4677, 0.76, 0.6474], ["O", 0.3089, 0.8958, 0.6427], ["O", 0.6319, 0.7285, 0.8601], ["B", 0.722, 0.8676, 0.5939], ["B", 0.2199, 0.9935, 0.5236], ["B", 0.0198, 0.4728, 0.5059], ["O", 0.3658, 0.9311, 0.833], ["Ti", 0.2878, 0.0537, 0.8575], ["O", 0.2387, 0.6282, 0.5043], ["O", 0.9549, 0.1381, 0.5944], ["O", 0.3121, 0.0584, 0.5374], ["O", 0.6119, 0.3516, 0.8943], ["B", 0.1538, 0.0909, 0.9304], ["O", 0.3066, 0.2854, 0.6285], ["O", 0.4161, 0.2288, 0.5549], ["B", 0.3339, 0.3039, 0.823], ["B", 0.7945, 0.2425, 0.5072], ["O", 0.5833, 0.4431, 0.7092], ["B", 0.5955, 0.0378, 0.47], ["O", 0.7529, 0.081, 0.8838], ["O", 0.5193, 0.5971, 0.5636], ["B", 0.037, 0.0354, 0.8733], ["B", 0.6923, 0.3539, 0.6163], ["B", 0.2309, 0.203, 0.643], ["B", 0.4154, 0.5483, 0.5751], ["B", 0.1198, 0.8064, 0.5294], ["Ti", 0.1879, 0.1102, 0.7277], ["B", 0.2612, 0.394, 0.8829], ["O", 0.3943, 0.3367, 0.79], ["O", 0.9852, 0.8773, 0.7827], ["O", 0.8535, 0.7231, 0.7724], ["O", 0.7414, 0.7308, 0.9185], ["O", 0.036, 0.1412, 0.7049], ["O", 0.7683, 0.8875, 0.855], ["O", 0.5441, 0.8561, 0.9629], ["B", 0.7707, 0.6184, 0.5293], ["B", 0.2754, 0.8618, 0.7381], ["B", 0.7195, 0.9592, 0.5243], ["O", 0.1168, 0.0319, 0.7673], ["O", 0.7523, 0.1268, 0.5871], ["B", 0.9255, 0.3943, 0.9442], ["O", 0.1108, 0.7783, 0.4891], ["O", 0.1611, 0.4201, 0.9027], ["O", 0.5728, 0.3309, 0.6144], ["O", 0.6867, 0.9054, 0.5575], ["B", 0.7523, 0.0659, 0.6232], ["O", 0.0634, 0.553, 0.8611], ["O", 0.7063, 0.3093, 0.5241], ["O", 0.8896, 0.7345, 0.9656], ["O", 0.5377, 0.6786, 0.7353], ["O", 0.1314, 0.1652, 0.6251], ["O", 0.1494, 0.114, 0.9715], ["O", 0.956, 0.4618, 0.9119], ["O", 0.7786, 0.5004, 0.5249], ["O", 0.6374, 0.5575, 0.901], ["O", 0.8294, 0.4292, 0.965], ["Ti", 0.3855, 0.0113, 0.6686], ["O", 0.7593, 0.3232, 0.6468], ["B", 0.4849, 0.9568, 0.9728], ["O", 0.6892, 0.4567, 0.8418], ["O", 0.2646, 0.1361, 0.6756], ["O", 0.1339, 0.031, 0.8493], ["B", 0.4654, 0.8786, 0.8182], ["O", 0.4473, 0.2886, 0.7238], ["O", 0.1267, 0.6066, 0.9774], ["B", 0.6716, 0.672, 0.8929], ["O", 0.5951, 0.672, 0.4274], ["O", 0.6728, 0.1938, 0.9362], ["O", 0.2953, 0.4334, 0.4866], ["B", 0.0581, 0.4763, 0.8919], ["O", 0.1948, 0.8904, 0.5424], ["O", 0.7178, 0.8297, 0.4583], ["O", 0.4578, 0.0952, 0.6302], ["O", 0.5566, 0.0556, 0.9859], ["O", 0.825, 0.9379, 0.5056], ["B", 0.2915, 0.524, 0.513], ["O", 0.873, 0.1879, 0.5326], ["O", 0.2675, 0.5128, 0.6686], ["O", 0.1592, 0.6418, 0.4379], ["O", 0.9079, 0.8908, 0.4421], ["O", 0.3383, 0.4064, 0.9729], ["B", 0.805, 0.619, 0.7604], ["O", 0.4677, 0.798, 0.7887]]}, "structure_after_r2scan": {"lattice_angstrom": [[11.336, 0.0, 0.0], [0.0, 11.336, 0.0], [0.0, 0.0, 34.108]], "sites_fractional": [["Ga", 0.0013, 0.9991, 0.4123], ["Ga", 0.2689, 0.2501, 0.4184], ["Ga", 0.0263, 0.5207, 0.4193], ["Ga", 0.2488, 0.7303, 0.4047], ["Ga", 0.5126, 0.0077, 0.4043], ["Ga", 0.7345, 0.2221, 0.4214], ["Ga", 0.5168, 0.5265, 0.4139], ["Ga", 0.7318, 0.7435, 0.4129], ["As", 0.1256, 0.3698, 0.379], ["As", 0.3715, 0.1257, 0.3711], ["As", 0.1269, 0.8735, 0.372], ["As", 0.3781, 0.6114, 0.3668], ["As", 0.6328, 0.3748, 0.3799], ["As", 0.8688, 0.1241, 0.3746], ["As", 0.6296, 0.8726, 0.3672], ["As", 0.8784, 0.6249, 0.3778], ["Ga", 0.9977, 0.2512, 0.3345], ["Ga", 0.2494, 0.9974, 0.3308], ["Ga", 0.9977, 0.7491, 0.3326], ["Ga", 0.2415, 0.4888, 0.3317], ["Ga", 0.5047, 0.2553, 0.3336], ["Ga", 0.7538, 0.0044, 0.3301], ["Ga", 0.4969, 0.7481, 0.3297], ["Ga", 0.7541, 0.4974, 0.3346], ["As", 0.125, 0.125, 0.2908], ["As", 0.375, 0.375, 0.2908], ["As", 0.125, 0.625, 0.2908], ["As", 0.375, 0.875, 0.2908], ["As", 0.625, 0.125, 0.2908], ["As", 0.875, 0.375, 0.2908], ["As", 0.625, 0.625, 0.2908], ["As", 0.875, 0.875, 0.2908], ["Ga", 0.0, 0.0, 0.2493], ["Ga", 0.25, 0.25, 0.2493], ["Ga", 0.0, 0.5, 0.2493], ["Ga", 0.25, 0.75, 0.2493], ["Ga", 0.5, 0.0, 0.2493], ["Ga", 0.75, 0.25, 0.2493], ["Ga", 0.5, 0.5, 0.2493], ["Ga", 0.75, 0.75, 0.2493], ["As", 0.125, 0.375, 0.2077], ["As", 0.375, 0.125, 0.2077], ["As", 0.125, 0.875, 0.2077], ["As", 0.375, 0.625, 0.2077], ["As", 0.625, 0.375, 0.2077], ["As", 0.875, 0.125, 0.2077], ["As", 0.625, 0.875, 0.2077], ["As", 0.875, 0.625, 0.2077], ["Ga", 0.0, 0.25, 0.1662], ["Ga", 0.25, 0.0, 0.1662], ["Ga", 0.0, 0.75, 0.1662], ["Ga", 0.25, 0.5, 0.1662], ["Ga", 0.5, 0.25, 0.1662], ["Ga", 0.75, 0.0, 0.1662], ["Ga", 0.5, 0.75, 0.1662], ["Ga", 0.75, 0.5, 0.1662], ["As", 0.125, 0.125, 0.1246], ["As", 0.375, 0.375, 0.1246], ["As", 0.125, 0.625, 0.1246], ["As", 0.375, 0.875, 0.1246], ["As", 0.625, 0.125, 0.1246], ["As", 0.875, 0.375, 0.1246], ["As", 0.625, 0.625, 0.1246], ["As", 0.875, 0.875, 0.1246], ["Ga", 0.9978, 0.9977, 0.0805], ["Ga", 0.2446, 0.2575, 0.0855], ["Ga", 0.0076, 0.4887, 0.0855], ["Ga", 0.2527, 0.7531, 0.0799], ["Ga", 0.5003, 0.9988, 0.0845], ["Ga", 0.7532, 0.2507, 0.0815], ["Ga", 0.4966, 0.4994, 0.0808], ["Ga", 0.7588, 0.7445, 0.0864], ["As", 0.1256, 0.3703, 0.0409], ["As", 0.3663, 0.1298, 0.0471], ["As", 0.1174, 0.8691, 0.0366], ["As", 0.3847, 0.6313, 0.0363], ["As", 0.62, 0.3676, 0.0385], ["As", 0.8721, 0.124, 0.037], ["As", 0.639, 0.8737, 0.0474], ["As", 0.8823, 0.6143, 0.049], ["Ga", 0.0219, 0.2281, 0.9969], ["Ga", 0.2449, 0.0137, 0.0039], ["Ga", 0.0074, 0.7059, 0.0], ["Ga", 0.2306, 0.5171, 0.0005], ["Ga", 0.5026, 0.2157, 0.0013], ["Ga", 0.7167, 0.0113, 0.9992], ["Ga", 0.5492, 0.7412, 0.001], ["Ga", 0.7538, 0.5069, 0.0059], ["B", 0.8394, 0.882, 0.4672], ["O", 0.9977, 0.3063, 0.9516], ["O", 0.8302, 0.689, 0.5393], ["O", 0.3345, 0.5573, 0.6143], ["O", 0.3336, 0.8284, 0.739], ["O", 0.2421, 0.738, 0.6342], ["B", 0.336, 0.3223, 0.7573], ["O", 0.3058, 0.234, 0.8384], ["B", 0.4357, 0.7957, 0.7575], ["O", 0.6559, 0.0255, 0.504], ["B", 0.6931, 0.4242, 0.5376], ["O", 0.232, 0.258, 0.7571], ["O", 0.6224, 0.8155, 0.675], ["O", 0.3588, 0.3967, 0.9059], ["O", 0.097, 0.1109, 0.4331], ["O", 0.6366, 0.6256, 0.6513], ["Ti", 0.493, 0.7708, 0.4639], ["O", 0.7693, 0.0221, 0.9493], ["O", 0.6983, 0.1572, 0.6598], ["O", 0.5403, 0.9251, 0.8506], ["Ti", 0.3961, 0.271, 0.6063], ["O", 0.7996, 0.2964, 0.7], ["O", 0.2574, 0.0194, 0.727], ["B", 0.0577, 0.9508, 0.7747], ["B", 0.9608, 0.6417, 0.8496], ["B", 0.0096, 0.235, 0.6018], ["O", 0.9165, 0.0056, 0.8631], ["B", 0.924, 0.7916, 0.7966], ["O", 0.6933, 0.4329, 0.5772], ["B", 0.9417, 0.6459, 0.5425], ["B", 0.774, 0.533, 0.8273], ["B", 0.1721, 0.474, 0.6834], ["O", 0.6204, 0.1014, 0.4372], ["O", 0.7057, 0.9824, 0.6259], ["B", 0.2706, 0.6223, 0.639], ["O", 0.1143, 0.3909, 0.696], ["O", 0.4357, 0.7467, 0.5135], ["B", 0.153, 0.6579, 0.4771], ["O", 0.8039, 0.235, 0.4684], ["O", 0.6859, 0.7841, 0.6074], ["B", 0.6896, 0.278, 0.6724], ["Ti", 0.6002, 0.6289, 0.7054], ["O", 0.5855, 0.2873, 0.6962], ["O", 0.15, 0.8764, 0.7652], ["O", 0.2443, 0.1098, 0.9112], ["B", 0.6443, 0.4611, 0.8802], ["O", 0.6292, 0.7049, 0.5282], ["B", 0.8945, 0.2408, 0.7039], ["B", 0.0826, 0.2966, 0.5387], ["B", 0.5131, 0.368, 0.7112], ["B", 0.5137, 0.6938, 0.5382], ["O", 0.2749, 0.1583, 0.4627], ["B", 0.3167, 0.827, 0.644], ["O", 0.0362, 0.3198, 0.5748], ["O", 0.0375, 0.0685, 0.916], ["O", 0.972, 0.5312, 0.5365], ["B", 0.3855, 0.3744, 0.9438], ["O", 0.0258, 0.7264, 0.554], ["B", 0.3774, 0.4288, 0.4605], ["O", 0.7444, 0.6277, 0.7268], ["O", 0.688, 0.6522, 0.9826], ["O", 0.3594, 0.784, 0.4401], ["O", 0.8536, 0.5856, 0.8515], ["O", 0.3835, 0.3621, 0.4275], ["O", 0.9828, 0.737, 0.8265], ["O", 0.5203, 0.9404, 0.4579], ["O", 0.3365, 0.4983, 0.5492], ["O", 0.4809, 0.9682, 0.6903], ["O", 0.3591, 0.9675, 0.9699], ["O", 0.1574, 0.2035, 0.5342], ["B", 0.5119, 0.8656, 0.6733], ["O", 0.4547, 0.5206, 0.4638], ["B", 0.7735, 0.7101, 0.9573], ["B", 0.6502, 0.7402, 0.6427], ["B", 0.7258, 0.1038, 0.9246], ["O", 0.776, 0.5411, 0.7876], ["O", 0.9642, 0.5105, 0.4677], ["B", 0.1787, 0.0879, 0.4617], ["B", 0.5902, 0.2854, 0.9254], ["O", 0.2562, 0.435, 0.8483], ["O", 0.1613, 0.9905, 0.4853], ["B", 0.267, 0.1599, 0.5426], ["O", 0.486, 0.2947, 0.949], ["B", 0.634, 0.8528, 0.8571], ["O", 0.0525, 0.3611, 0.5065], ["B", 0.7987, 0.997, 0.8691], ["B", 0.8148, 0.1839, 0.5739], ["O", 0.4322, 0.798, 0.6518], ["O", 0.2783, 0.94, 0.6473], ["O", 0.6153, 0.7342, 0.8643], ["B", 0.7083, 0.8998, 0.5974], ["B", 0.2059, 0.9675, 0.5215], ["B", 0.994, 0.4667, 0.5033], ["O", 0.3473, 0.975, 0.8328], ["Ti", 0.2641, 0.0925, 0.8574], ["O", 0.2127, 0.6002, 0.5061], ["O", 0.9065, 0.1742, 0.6001], ["O", 0.284, 0.0408, 0.5399], ["O", 0.6072, 0.3544, 0.8944], ["B", 0.1428, 0.1009, 0.9327], ["O", 0.2593, 0.3191, 0.6304], ["O", 0.356, 0.2277, 0.5572], ["B", 0.3081, 0.3493, 0.8261], ["B", 0.7696, 0.2526, 0.5057], ["O", 0.5329, 0.4867, 0.7116], ["B", 0.6049, 0.024, 0.4687], ["O", 0.7364, 0.0897, 0.8851], ["O", 0.4776, 0.6386, 0.5716], ["B", 0.02, 0.0459, 0.8767], ["B", 0.6403, 0.3859, 0.6101], ["B", 0.1847, 0.2402, 0.6475], ["B", 0.382, 0.569, 0.5776], ["B", 0.0956, 0.7843, 0.5284], ["Ti", 0.1451, 0.1542, 0.7311], ["B", 0.2559, 0.4354, 0.8883], ["O", 0.3611, 0.3798, 0.7915], ["O", 0.9546, 0.9047, 0.7869], ["O", 0.8374, 0.7417, 0.7746], ["O", 0.7341, 0.7351, 0.9204], ["O", 0.9894, 0.1859, 0.7094], ["O", 0.7466, 0.8954, 0.8567], ["O", 0.5353, 0.857, 0.9635], ["B", 0.7279, 0.6357, 0.529], ["B", 0.2478, 0.9099, 0.7449], ["B", 0.7456, 0.9625, 0.5226], ["O", 0.0722, 0.0687, 0.7689], ["O", 0.7057, 0.1603, 0.5886], ["B", 0.9283, 0.4037, 0.9481], ["O", 0.0914, 0.7536, 0.4886], ["O", 0.1617, 0.4669, 0.9101], ["O", 0.5196, 0.3693, 0.6086], ["O", 0.7314, 0.9265, 0.5595], ["B", 0.7038, 0.1038, 0.6253], ["O", 0.0521, 0.6024, 0.8722], ["O", 0.6757, 0.3227, 0.5164], ["O", 0.882, 0.7429, 0.9676], ["O", 0.5083, 0.72, 0.7387], ["O", 0.0794, 0.2062, 0.6327], ["O", 0.143, 0.1183, 0.9735], ["O", 0.9538, 0.4878, 0.9198], ["O", 0.7211, 0.5222, 0.5164], ["O", 0.6341, 0.5591, 0.9029], ["O", 0.8297, 0.4184, 0.9702], ["Ti", 0.3524, 0.0548, 0.6741], ["O", 0.706, 0.3625, 0.6417], ["B", 0.4772, 0.959, 0.9725], ["O", 0.689, 0.4625, 0.8433], ["O", 0.2228, 0.1735, 0.6795], ["O", 0.1109, 0.0596, 0.8504], ["B", 0.4475, 0.9116, 0.8251], ["O", 0.405, 0.3244, 0.7252], ["O", 0.1207, 0.6133, 0.9791], ["B", 0.6627, 0.6757, 0.8956], ["O", 0.5876, 0.6728, 0.4302], ["O", 0.6656, 0.2025, 0.9389], ["O", 0.2915, 0.413, 0.4882], ["B", 0.0543, 0.518, 0.9009], ["O", 0.1691, 0.8699, 0.5416], ["O", 0.7412, 0.8135, 0.4612], ["O", 0.4198, 0.1393, 0.6351], ["O", 0.5495, 0.0571, 0.9856], ["O", 0.8475, 0.9419, 0.5021], ["B", 0.2817, 0.5045, 0.514], ["O", 0.8384, 0.205, 0.5354], ["O", 0.2272, 0.5683, 0.6727], ["O", 0.1559, 0.6264, 0.4372], ["O", 0.9194, 0.8871, 0.438], ["O", 0.336, 0.4108, 0.9765], ["B", 0.7881, 0.6371, 0.7638], ["O", 0.4653, 0.8387, 0.7939]]}, "definitions": "The barrier for holes is the channel's valence edge less the insulator's, and that for electrons is the insulator's conduction edge less the channel's. By our own rule, the glass's valence edge passes over one filled level for every 20 anions, which in oxides usually puts it 0.2 to 0.7 eV under the highest, and with nitrogen can put it further. Its conduction edge passes over up to as many empty levels that are spread over fewer than ten atoms.", "run_times": ["r²SCAN and HSE06 on the channel's crystal in our DFT code (8 atoms): 46 s on 16 vCPUs (Intel Xeon).", "melt, quench and vibrations of the glass with PET-MAD, 6 runs (130 atoms): 2,050 to 2,421 s each on 4 vCPUs (Intel Xeon).", "r²SCAN relaxation of the glass in our DFT code, 6 runs (130 atoms): 234 to 874 s each on 16 vCPUs (AMD EPYC).", "levels of the glass in our DFT code, once with HSE06 and twice with dielectric-dependent PBE0, 6 runs (130 atoms): 256 to 439 s each on 16 vCPUs (AMD EPYC).", "melt and quench of the insulator on the channel with PET-MAD, 10 runs (258 atoms): 998 to 2,113 s each on 16 vCPUs (AMD EPYC, Intel Xeon).", "r²SCAN relaxation of the stack in our DFT code, 10 runs (258 atoms): 257 to 574 s each on 16 vCPUs (AMD EPYC, Intel Xeon)."]}